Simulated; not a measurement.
{"formula": "Pt9In2Sn", "space_group": "P4/mmm", "property": "electric field gradients and quadrupole couplings", "method": {"name": "r²SCAN", "program": "dft", "known_error": "These runs use's own PAW data, which differ from the ground state's."}, "notes": ["The gradients are for atoms at rest. Vzz is the tensor's principal value of largest size. A site's number counts its element's sites in the structure's order.", "Spin–orbit coupling is left out, which can move the gradients at and beside Pt, In and Sn. In our tests it moved some heavy elements' by next to nothing, and Bi's in Bi₂Se₃ by over half."], "caution": "Some of these results are doubtful; see the notes after them.", "values": {"sites": {"Pt1": {"Vzz_1e21_V_per_m2": -15.4, "asymmetry": 0.0, "Vzz_axis": "along c"}, "Pt2": {"Vzz_1e21_V_per_m2": -9.61, "asymmetry": 0.1, "Vzz_axis": "at right angles to c"}, "Pt3": {"Vzz_1e21_V_per_m2": -9.94, "asymmetry": 0.0, "Vzz_axis": "along c"}, "Pt4": {"Vzz_1e21_V_per_m2": -12.6, "asymmetry": 0.01, "Vzz_axis": "at right angles to c"}, "In": {"Vzz_1e21_V_per_m2": null}, "Sn": {"Vzz_1e21_V_per_m2": null}}}, "structure": {"cell": {"a": 4.016, "c": 12.052}, "sites": [["Pt", "1a", 0, 0, 0], ["Pt", "2e", 0, 0.5, 0.5], ["Pt", "2g", 0, 0, 0.3329], ["Pt", "4i", 0, 0.5, 0.1666], ["In", "2h", 0.5, 0.5, 0.3349], ["Sn", "1c", 0.5, 0.5, 0]], "relaxed_in": "r²SCAN", "starting_structure": "a calculated one from the Alexandria database"}, "ground_state": {"method": "r²SCAN", "program": "dft", "energy_above_hull_meV_per_atom": 2, "magnetic_order": "none"}, "notes_on_the_results": {"notes": ["In 10²¹ V/m², Vzz comes out as +0.04 (asymmetry 0.00) at In and +0.14 (asymmetry 0.00) at Sn. That isn't given as a value, since it changes much with the k-points.", "By Löwdin's projections in the DFT code, Pt1's d orbitals hold 9.04 electrons, and dxy + dx²−y² − (dxz + dyz)/2 − dz² is +0.03, with z along the axis of Vzz; Pt3's d orbitals hold 9.01 electrons, and dxy + dx²−y² − (dxz + dyz)/2 − dz² is +0.07, with z along the axis of Vzz; Pt4's d orbitals hold 9.03 electrons, and dxy + dx²−y² − (dxz + dyz)/2 − dz² is +0.05, with z along the axis of Vzz. These counts move charge from anions to cations, so they compare only between sites with like neighbours, and to about 0.03 electron. A positive imbalance makes Vzz more positive, but uneven p orbitals, which aren't counted, often outweigh it.", "The gradient at Pt1, Pt2, Pt3 and Pt4 is what is left of large parts that cancel.", "We haven't compared a gradient at Pt1, Pt2, Pt3 and Pt4 with measurement, so the known error doesn't cover it.", "The remaining notes are on the crystal's structure and ground state.", "Spin–orbit coupling takes the ground state's density of states at the Fermi level from 0.65 to 0.47 per eV per atom. So large a change may come from a sharp peak, and is then unreliable."]}, "run_times": {"this_property": ["r²SCAN single point with electric field gradients (12 atoms, 968 k-points): 29 s on 4 vCPUs (Intel Xeon).", "r²SCAN single point with electric field gradients on a coarser k-mesh as a check (12 atoms, 432 k-points): 38 s on 4 vCPUs (Intel Xeon).", "r²SCAN single point (12 atoms, 432 k-points): 39 s on 4 vCPUs (AMD EPYC).", "Together these used 7.1 vCPU-minutes."]}}